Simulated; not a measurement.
{"formula": "KMnSnCl5", "space_group": "C2/c", "property": "band gap", "method": {"name": "HSE06, without phonons or spin–orbit coupling, but for the values that name the coupling", "program": "dft", "known_error": "We have no test on such magnets, and in our tests on 44 magnetic insulators of 3d metals HSE06 missed the measured gap by 0.7 eV on average."}, "notes": ["Excitations within a partly filled d shell can absorb light far below this gap.", "That is with the moments along c, and is only an estimate, since a magnet's band edges may be other states in the two methods.", "Coordinates of k are in the reciprocal axes of the conventional cell.", "The remaining notes are on the crystal's structure and ground state.", "r²SCAN+U+rVV10 can choose the wrong magnetic order, or give one to a crystal that really has none."], "structure": {"cell": {"a": 8.874, "b": 12.182, "c": 9.656, "beta": 112.6}, "sites": [["K", "4e", 0, 0.3548, 0.25], ["Mn", "4e", 0, 0.6828, 0.25], ["Sn", "4a", 0, 0, 0], ["Cl", "4e", 0, 0.1042, 0.25], ["Cl", "8f", 0.1335, 0.2073, 0.6305], ["Cl", "8f", 0.1695, 0.4338, 0.947]], "relaxed_in": "r²SCAN+U+rVV10 (U = 1.7 eV on Mn)", "starting_structure": "a calculated one from the Alexandria database"}, "values": {"band_gap_eV": 3.89, "gap_type": "indirect", "valence_top_at": "zone-boundary point k = (0, 1, 0)", "conduction_bottom_at": "Γ", "least_direct_gap_eV": 4.01, "least_direct_gap_at": "zone-boundary point k = (0, 1, 0)", "band_gap_with_spin_orbit_eV": 3.84, "sizes_of_the_largest_moments_within_atomic_spheres_μB": {"Mn": 4.34}}, "ground_state": {"method": "r²SCAN+U+rVV10", "program": "dft", "energy_above_hull_meV_per_atom": 83, "band_gap_eV": 3.29, "band_gap_with_spin_orbit_eV": 3.24, "magnetic_order": "antiferromagnetic"}, "notes_on_the_results": {"notes": ["The gap with spin–orbit coupling is HSE06's, less the 0.05 eV that the coupling takes from the gap in r²SCAN+U+rVV10 on this structure."]}, "run_times": {"this_property": ["HSE06 single point with band energies (16 atoms, 18 k-points, bands at 4 k-points, spin-polarised): 57 s on 16 vCPUs (AMD EPYC)."]}}